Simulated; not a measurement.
{"formula": "K3VO(CO3)(O2)2", "space_group": "Cm", "property": "elastic stiffness", "method": {"name": "r²SCAN, from the stresses under strains of about 1% with the atoms relaxed, at 0 K", "program": "dft", "known_error": "In our tests of r²SCAN on semiconductors and insulators without moments, the bulk modulus was typically 6% from the measured one (167 crystals), and the shear modulus 4%, mostly too high (57)."}, "notes": ["The constants are the independent ones, in Voigt's notation, with x along a and y in the plane of a and b.", "The first three moduli are a polycrystal's, as Hill's means of Reuss's and Voigt's bounds, and they give the sound speeds and the Debye temperature. The hydrostatic bulk modulus is a single crystal's, in the limit of zero pressure. The minimum conductivity is Cahill's estimate of what vibrations alone would carry in the same solid fully disordered, at high temperature, and isn't the crystal's.", "An elastically stable crystal can still have unstable vibrations.", "The remaining notes are on the crystal's structure and ground state.", "In a chromate or an alkali metal's vanadate, the gap in r²SCAN can be too wide, as four were by 15 to 23% in our tests."], "values": {"bulk_modulus_GPa": 31.8, "shear_modulus_GPa": 14.6, "young_modulus_GPa": 38.0, "poisson_ratio": 0.3, "elastically_stable": true, "elastic_constants_GPa": {"C11": 42.5, "C12": 18.4, "C13": 22.8, "C22": 58.2, "C23": 26.3, "C33": 57.5, "C44": 19.1, "C55": 18.7, "C66": 8.6, "C15": 3.6, "C25": 0.8, "C35": 0.7, "C46": -0.4}, "density_g_per_cm3": 2.66, "hydrostatic_bulk_modulus_GPa": 31.1, "bulk_modulus_bounds_GPa": [31.1, 32.6], "shear_modulus_bounds_GPa": [13.9, 15.3], "universal_anisotropy_index": 0.55, "bulk_over_shear_modulus": 2.18, "young_moduli_along_x_y_z_GPa": [31.5, 44.3, 39.8], "linear_compressibilities_along_x_y_z_per_TPa": [16.3, 8.98, 6.88], "longitudinal_sound_speed_km_per_s": 4.39, "transverse_sound_speed_km_per_s": 2.34, "mean_sound_speed_km_per_s": 2.62, "debye_temperature_K": 318, "minimum_lattice_thermal_conductivity_W_per_m_K": 0.84}, "structure": {"cell": {"a": 8.876, "b": 9.232, "c": 5.583, "beta": 122.79}, "sites": [["K", "2a", 0, 0, 0], ["K", "4b", 0.0341, 0.2831, 0.5446], ["V", "2a", 0.4019, 0, 0.9065], ["C", "2a", 0.7416, 0, 0.2595], ["O", "2a", 0.2971, 0, 0.5618], ["O", "2a", 0.6432, 0, 0.3637], ["O", "2a", 0.6518, 0, 0.9786], ["O", "2a", 0.9099, 0, 0.4076], ["O", "4b", 0.2888, 0.1395, -0.0028], ["O", "4b", 0.4258, 0.2073, 0.9705]], "relaxed_in": "r²SCAN", "starting_structure": "a measured one from the Crystallography Open Database"}, "ground_state": {"method": "r²SCAN", "program": "dft", "energy_above_hull_meV_per_atom": 56, "magnetic_order": "none"}, "run_times": {"this_property": ["r²SCAN relaxation in a fixed cell for the elastic constants, 9 runs (13 atoms, 100 k-points): from 12 s (4 steps) to 25 s (7 steps) on 16 vCPUs (AMD EPYC), summing to 2.9 min."]}}